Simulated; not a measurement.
{"formula": "CsH", "space_group": "Fm-3m", "property": "the elastic constants, and the bulk, shear and Young's moduli", "method": {"name": "small strains, starting from the crystal as relaxed in vdW-DF3-opt2", "program": "VASP 6.6.1", "run_in": "vdW-DF3-opt2", "as_run": ["VASP strained the relaxed crystal, in vdW-DF3-opt2."], "in_general": "The cell is strained slightly along each independent direction, its atoms are relaxed, and the elastic constants are read from the stresses, in the ground state's own method and magnetic order. The moduli are Hill's means for a dense polycrystal at 0 K. They say how a perfect crystal gives at first, and nothing of when it yields or breaks. Our DFT code, VASP or ABINIT gives the forces and stresses, and our own scripts fit the constants to them. Outside our DFT code they also relax the atoms, and they correct VASP's stress for its cutoff."}, "notes": ["VASP strained the relaxed crystal, in vdW-DF3-opt2."], "values": {"bulk_modulus_in_GPa": 10, "shear_modulus_in_GPa": 7, "Young's_modulus_in_GPa": 18}, "structure": {"cell": {"a": 6.278}, "sites": [["Cs", "4a", 0, 0, 0], ["H", "4b", 0.5, 0.5, 0.5]], "relaxed_in": "vdW-DF3-opt2", "starting_structure": "a measured one from the Crystallography Open Database"}, "notes_on_the_results": {"notes": ["Elastic constants in GPa (atoms relaxed under strains of about 1%): C₁₁ = 28.4, C₁₂ = 1.5, C₄₄ = 4.9.", "A polycrystal, by Hill's mean: bulk modulus 10.5 GPa, shear modulus 7.4 GPa, Young's modulus 18.0 GPa, Poisson's ratio 0.21."]}, "run_times": {"this_calculation": ["The learned potential PET-OMat, finite-difference Hessian to precondition DFT's relaxation, 2 runs (2 atoms): 1 s each on 4 vCPUs (AMD EPYC).", "VASP, vdW-DF3-opt2 relaxation in a fixed cell for the elastic constants, 2 runs (2 atoms, 7×7×7 k-mesh, 1 step): 15 to 30 s each on 16 vCPUs.", "Together these used 12 vCPU-minutes."]}}